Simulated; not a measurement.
{"formula": "BaPd2Sb2", "space_group": "P4/nmm", "property": "Mössbauer parameters", "of": {"nucleus": "121Sb"}, "method": {"name": "r²SCAN", "program": "dft", "known_error": "In our tests its isomer shifts missed 16 measured ones by 0.5 mm/s on average, and its quadrupole couplings missed 83 measured ones of various elements, three of them Sb's, by 10% in the median."}, "notes": ["The parameters are for atoms at rest. Velocities are for the γ ray of 37.13 keV. The coupling is eQVzz, for the ground level's tabulated quadrupole moment Q of −543 mb (Stone, IAEA, INDC(NDS)-0833, 2021). A site's number counts its element's sites in the structure's order.", "The isomer shift is against InSb, from the density at the nucleus by a straight line that is fitted to the measured shifts of 16 sites. In our tests that line put InSb itself at +0.47 mm/s, and not at zero. How well it ranks similar crystals hasn't been tested.", "Spin–orbit coupling is left out, which can move the gradients at and beside Sb. In our tests it moved some heavy elements' by next to nothing, and Bi's in Bi₂Se₃ by over half."], "values": {"sites": {"Sb1": {"isomer_shift_mm_per_s": -0.76, "quadrupole_coupling_mm_per_s": 10.21, "Vzz_1e21_V_per_m2": -23.3, "asymmetry": 0, "Vzz_axis": "along c"}, "Sb2": {"isomer_shift_mm_per_s": 0.96, "quadrupole_coupling_mm_per_s": -2.0, "Vzz_1e21_V_per_m2": 4.57, "asymmetry": 0, "Vzz_axis": "along c (towards a neighbouring Pd)"}}, "mean_isomer_shift_mm_per_s": 0.1}, "structure": {"origin_choice": 2, "cell": {"a": 4.771, "c": 10.791}, "sites": [["Ba", "2c", 0.25, 0.25, 0.2442], ["Pd", "2a", 0.75, 0.25, 0], ["Pd", "2c", 0.25, 0.25, 0.6231], ["Sb", "2b", 0.75, 0.25, 0.5], ["Sb", "2c", 0.25, 0.25, 0.8773]], "relaxed_in": "r²SCAN", "starting_structure": "a calculated one from the Materials Project"}, "ground_state": {"method": "r²SCAN", "program": "dft", "energy_above_hull_meV_per_atom": 0, "magnetic_order": "none"}, "notes_on_the_results": {"notes": ["By Löwdin's projections, Sb1's valence shell holds 1.63 s and 3.36 p electrons, of which the p orbital along the axis of Vzz holds 1.28 electrons, and the two across it 1.04 each on average; Sb2's valence shell holds 1.55 s and 3.52 p electrons, of which the p orbital along the axis of Vzz holds 1.15 electrons, and the two across it 1.19 each on average. These counts move charge from anions to cations, so they compare only between sites with like neighbours, and to about 0.03 electron. In our tests such counts followed large changes of a gradient, but not always those of about 10%. In a few test crystals an s electron was worth about −19 mm/s of shift, and a p electron +1."]}, "run_times": {"this_property": ["r²SCAN single point with electric field gradients, 2 runs (10 atoms): 18 s (768 k-points) and 21 s (1,620 k-points) on 16 vCPUs.", "r²SCAN single point (10 atoms, 384 k-points): 29 s on 4 vCPUs (AMD EPYC).", "Together these used 12 vCPU-minutes."]}}